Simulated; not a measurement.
{"formula": "MgCu2Si", "space_group": "Cmcm", "property": "plasma frequency and Fermi velocity", "method": {"name": "r²SCAN", "program": "The DFT code and BoltzTraP2 26.3.1", "known_error": "In our tests on 28 metals, its plasma frequencies missed the measured ones by 13% in the median and were mostly too high, most of all in the magnets Fe and FeSn, at 1.7 and 2.6 times the measured."}, "notes": ["BoltzTraP2 interpolated the bands from 14816 irreducible k-points. The sums over the Fermi surface are at 300 K, without spin–orbit coupling. The plasma frequency is Drude's, unscreened. All electrons are taken to have one mean free path λ, which isn't calculated. Correlations that make electrons heavier are left out."], "values": {"plasma_frequency_eV": 5.87, "rms_fermi_velocity_1e5_m_per_s": 7.46, "resistivity_times_mean_free_path_1e-16_ohm_m2": 11.6, "lowest_plasma_frequency_eV": 5.38, "highest_plasma_frequency_eV": 6.45, "resistivity_times_mean_free_path_along_best_axis_1e-16_ohm_m2": 10.7, "resistivity_times_mean_free_path_along_worst_axis_1e-16_ohm_m2": 12.7}, "structure": {"cell": {"a": 3.842, "b": 9.054, "c": 6.613}, "sites": [["Mg", "4c", 0, 0.0619, 0.25], ["Cu", "8f", 0, 0.3539, 0.0608], ["Si", "4c", 0, 0.7717, 0.25]], "relaxed_in": "r²SCAN", "starting_structure": "a calculated one from the Alexandria database"}, "ground_state": {"method": "r²SCAN", "program": "dft", "energy_above_hull_meV_per_atom": 110, "magnetic_order": "none"}, "notes_on_the_results": {"notes": ["The plasma frequency is 6.45 eV along a, 5.74 along b and 5.38 along c, with a root mean square of 5.87. On their own k-mesh, these sums have 0.34 states per eV and atom at the Fermi level.", "The resistivity times λ is 10.7 × 10⁻¹⁶ Ω m² along a, 11.8 along b and 12.7 along c, with a harmonic mean of 11.6."]}, "run_times": {"this_property": ["r²SCAN single point with band energies (8 atoms, 400 k-points, bands at 120 k-points): 15 s on 4 vCPUs (AMD EPYC).", "r²SCAN single point with band energies, 24 runs (8 atoms, 400 k-points): from 9 s (bands at 320 k-points) to 45 s (bands at 1,346 k-points) on 16 vCPUs, summing to 6.6 min.", "BoltzTraP2, band interpolation and Boltzmann transport, 4 runs (8 atoms, 5 bands): from 12 s (120 irreducible k-points) to 28 s (2,024 irreducible k-points) on 4 vCPUs (Intel Xeon), summing to 68 s.", "BoltzTraP2, band interpolation and Boltzmann transport, 2 runs (8 atoms, 5 bands): 1.9 min (5,360 irreducible k-points) and 15 min (14,816 irreducible k-points) on 32 vCPUs.", "Together these used 11 vCPU-hours."]}}